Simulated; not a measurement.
{"formula": "In0.5La1.5O3", "space_group": "Ia-3", "property": "random alloy", "of": {"alloy": "(In1-xLax)2O3", "x": 0.75}, "method": {"name": "r²SCAN on a special quasirandom cell of 120 atoms, at 0 K and without the entropy of mixing; the gap is HSE06's without spin–orbit coupling, self-consistent on one k-point, plus what a dense mesh adds in the end members, and with degenerate band edges averaged", "program": "The DFT code, and icet 4.0 for the arrangement"}, "notes": ["The distances are means over each shared site's 6 nearest atoms.", "In is spread evenly over 2 kinds of site, though real atoms may prefer one."], "caution": "Some of these results are doubtful; see the notes after them.", "structure": {"cell": {"a": 11.083}, "sites": [[{"In": 0.25, "La": 0.75}, "8a", 0, 0, 0], [{"In": 0.25, "La": 0.75}, "24d", 0.2765, 0, 0.25], ["O", "48e", 0.101, 0.1427, 0.6262]], "relaxed_in": "r²SCAN", "starting_structure": "one between the relaxed In2O3 and La2O3, both begun in the structure of In2O3, which is a measured one from the Crystallography Open Database"}, "values": {"band_gap_eV": 4.04, "band_gap_with_spin_orbit_eV": 4.03, "gap_type": null, "bowing_at_this_x_eV": null, "end_members_gaps_in_this_structure_eV": {"In2O3": 2.6, "La2O3": 4.92}, "mixing_energy_meV_per_atom": 64.8, "interaction_parameter_eV_per_shared_site": 0.864, "formation_energy_eV_per_atom": -3.158, "density_g_per_cm3": 6.12, "volume_Å3_per_atom": 17.02, "volume_above_vegards_law_percent": 0.3, "mean_nearest_neighbour_distances_Å": {"In–O": 2.28, "La–O": 2.43}}, "ground_state": {"method": "r²SCAN", "program": "dft", "energy_above_hull_meV_per_atom": 82}, "notes_on_the_results": {"notes": ["The valence top has only 35% of its weight at H, unlike an end member's, so the gap counts as neither direct nor indirect. It may be narrower in a larger cell.", "The bowing has no value, since a band edge is unlike the end members'. Taken as they stand, the gaps would give 1.82 eV.", "That figure is of the gap from H to Γ, which is 2.74 eV in In2O3 and 4.92 in La2O3.", "Among measured and predicted phases the hull is of La2O3 (P-3m1) and LaInO3 (Pnma), and lies 17 meV per atom below the end members in this structure, from which the mixing energy is taken.", "The structure is the supercell's average, in In2O3's symmetry, and the atoms lie up to 0.63 Å from its sites. A learned potential took the relaxation's first steps, and DFT finished it.", "The formation energy is relative to tetragonal In, double hcp La and O₂ molecules.", "Another structure of this formula, one built by analogy in space group Cmc2_1, lies 53 meV per atom below the crystal. That structure has a formation energy of −3.211 eV per atom and 16.5 Å³ per atom, and is listed with 20 atoms in its primitive cell. On its own mesh of k-points, that structure's gap is 3.3 eV in r²SCAN."], "on_the_method": {"known_error": "In our tests on crystals other than halides to which it gave 4 to 6 eV, HSE06 missed 14 measured band gaps by 0.4 eV on average, nearly always too narrow, and 28 edges of absorption by as much, either way."}}, "run_times": {"this_property": ["The learned potential PET-MAD, first guess at the structure, which DFT may not use, 2 runs (40 atoms): 12 to 16 s each on 4 vCPUs (Intel Xeon).", "r²SCAN single point, 4 runs (40 atoms): from 15 s (24 k-points) to 81 s (2×2×2 k-mesh, spin-polarised) on 4 vCPUs, summing to 2.7 min.", "r²SCAN single point (40 atoms, 5×5×5 k-mesh): 3 s on one H100 GPU.", "r²SCAN single point, 2 runs (40 atoms): 10 s (4×4×4 k-mesh) and 31 s (3×3×3 k-mesh, spin-polarised) on 16 vCPUs.", "r²SCAN relaxation (40 atoms, 3×3×3 k-mesh, 6 steps): 6 s on one H100 GPU.", "r²SCAN relaxation, 4 runs: from 10 s (40 atoms, 2×2×2 k-mesh, 2 steps) to 23 min (120 atoms, 2×2×2 k-mesh, 7 steps) on 16 vCPUs, summing to 25 min.", "r²SCAN single point with band energies (40 atoms, 3×3×3 k-mesh, bands at 25 k-points): 3 s on one H100 GPU.", "r²SCAN single point with band energies, 3 runs (40 atoms): from 14 s (3×3×3 k-mesh, bands at 2 k-points) to 2.5 min (3 k-points, bands at 3 k-points) on 4 vCPUs (Intel Xeon), summing to 3.9 min.", "r²SCAN single point with band energies, 4 runs: from 11 s (40 atoms, 3×3×3 k-mesh, bands at 14 k-points) to 6.6 min (120 atoms, 1 k-point, bands at 14 k-points) on 16 vCPUs, summing to 7.7 min.", "The learned potential PET-MAD, relaxations of the shaken end members, with the choice of their supercell (120 atoms): 73 s on 4 vCPUs (Intel Xeon).", "HSE06 single point with band energies (40 atoms, 3×3×3 k-mesh, bands at 3 k-points): 6.0 min on 32 vCPUs (Intel Xeon).", "HSE06 single point with band energies, 3 runs (40 atoms, bands at 3 k-points): from 1.9 min to 5.2 min (both of those: 3 k-points) on 16 vCPUs (Intel Xeon), summing to 11 min.", "icet and the learned potential PET-MAD, search for a special quasirandom structure, and its relaxation to start DFT from (120 atoms): 66 s on 4 vCPUs (Intel Xeon).", "r²SCAN+SOC single point with band energies, 2 runs (40 atoms, 3 k-points, bands at 3 k-points): 5.1 to 34 min each on 4 vCPUs (Intel Xeon).", "HSE06 single point with unfolded bands, 2 runs (120 atoms, 1 k-point): 25 min (bands at 1 k-point) and 50 min (bands at 2 k-points) on 16 vCPUs.", "Together these used 39 vCPU-hours and 11 s of an H100.", "Its runs, timed or not, include those on its pure end members."]}}